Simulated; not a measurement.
{"formula": "In2Se2S", "space_group": "I4_1md", "property": "point defect", "of": {"defect": "Se vacancy"}, "method": {"name": "r²SCAN+rVV10 supercell at one k-point, searched from several starting structures in PBEsol, corrected for its size, and set against HSE06's band edges", "program": "VASP 6.6.1, with our DFT code for the band edges and the permittivity, and pydefect 0.10.1 for the correction", "known_error": "Seven anion vacancies' levels were 0.6 eV from measured ones on average; formation energies were 0.5 eV off for Schottky and Frenkel pairs, nearly all in halides, and a like calculation of neutral oxygen vacancies was 0.8 eV off."}, "notes": ["Charges from +2 to −2 were calculated, in a supercell of 50 atoms whose images lie 12.0 Å apart. There, at one mean-value k-point, away from Γ, VASP relaxed 14 defect structures with PBEsol, and then, with r²SCAN+rVV10, the best at each charge that the defect held. A relaxation stops, often at its first step in the second functional, once it is predicted to gain under 4 meV more in the first or 8 meV in the second, and that gain is counted. One that runs out of steps may have up to 50 meV left. The size correction (after Kumagai and Oba) uses a static permittivity of 7.1 to 8.3 by axis.", "The remaining notes are on the crystal's structure and ground state.", "The gap in r²SCAN+rVV10 is typically 20 to 30% too narrow, by our tests."], "caution": "Some of these results are doubtful; see the notes after them.", "structure": {"cell": {"a": 7.421, "c": 11.952}, "sites": [["In", "8b", 0, 0.2388, 0], ["Se", "8b", 0, 0.24, 0.2171], ["S", "4a", 0, 0, 0.6297]], "relaxed_in": "r²SCAN+rVV10", "starting_structure": "a calculated one from the Alexandria database"}, "values": {"host_band_gap_eV": 2.35, "stable_charges": [2, 0, -1, -2], "transition_levels": [{"charges": "+2/0", "above_valence_band_eV": 0.69, "below_conduction_band_eV": 1.66}, {"charges": "0/-1", "above_valence_band_eV": 1.99, "below_conduction_band_eV": 0.36}, {"charges": "-1/-2", "above_valence_band_eV": 2.08, "below_conduction_band_eV": 0.27}], "formation_energy_with_fermi_level_at_valence_band_top_eV": {"+2": -0.12, "+1": 1.02, "0": 1.27, "-1": 3.26, "-2": 5.34}, "formation_energy_with_fermi_level_in_mid_gap_eV": 1.27, "growth_for_these_energies": {"favours_the_defect": "most", "chemical_potentials_from_elements_at_0_K_eV": {"Se": -0.75}, "in_equilibrium_with": ["the phases into which the crystal would decompose, in its place", "solid In₂Se₃ (structure by analogy)", "solid InSe from the Materials Project"]}, "opposite_growth": {"chemical_potentials_from_elements_at_0_K_eV": {"Se": 0.0}, "in_equilibrium_with": ["the phases into which the crystal would decompose, in its place", "elemental Se"], "adds_to_formation_energy_eV": 0.75}, "unpaired_electrons": {"+2": 0, "0": 0, "-1": 1, "-2": 0}}, "ground_state": {"method": "r²SCAN+rVV10", "program": "our DFT code", "energy_above_hull_meV_per_atom": 86, "magnetic_order": "none"}, "notes_on_the_results": {"notes": ["Aligned by the mean electrostatic potential, HSE06's valence-band top lies 0.29 eV below r²SCAN+rVV10's, and its conduction-band bottom 0.24 eV above r²SCAN+rVV10's, whose gap is 1.83 eV with the supercell's settings. Unless it is said below, a deep level stays put while those edges move, so its depth changes by that edge's shift.", "The level (+2/0) takes more than one electron at once (negative U), and there the charge +1 lies 0.44 eV higher.", "At a charge of +2, one In atom nearby moves 1.5 Å away from the site, and then has 2 S at 2.40 to 2.75 Å and 2 Se at 2.60 Å, while one other In atom moves 1.3 Å away from the site. At a charge of 0, one In atom nearby moves 1.5 Å away from the site, and then has 2 S at 2.41 to 2.83 Å and 2 Se at 2.58 to 2.62 Å. At a charge of −1, with one unpaired electron and 71% of the atoms' spin on two In and two S, its 3 nearest In (at first 2.60 to 2.65 Å away) move by 0.2 to 0.6 Å inwards. At a charge of −2, its 3 nearest In (at first 2.60 to 2.65 Å away) move by 0.2 to 0.7 Å inwards.", "These energies put the crystal 86 meV per atom above its competing phases of other formulas, so it is taken as level with them, which narrows the chemical potentials' range or fixes them.", "At a charge of +2 the defect can capture an electron from the conduction-band bottom, which frees 1.21 eV. Its luminescence isn't settled, since with the atoms held the charge of +1 didn't stay on the defect, so these numbers are only for information. The atoms then rearrange, by 32.9 amu^½ Å in mass-weighted distance, and give 0.82 eV to phonons, so the emission peaks at 0.39 eV. Of that relaxation, 0.05 eV is the correction for the cell's size, mostly for the ions' polarisation beyond it. The motion and its forces are only those within the cell. An atom moves by 1.5 Å or more, so that distance is too long if a like site lies nearer. By the forces that set off that motion, the phonons' mean energy is 7 meV, and so the Huang–Rhys factor is 118. That makes the band 0.18 eV wide at half its height in the cold, and 0.49 eV at 300 K. The two states' parabolas cross 0.05 eV up, which is the classical barrier to capture without light. Any error in HSE06's gap passes into these energies. This capture is at the level (+2/+1), 1.14 eV above the valence-band top and 1.21 eV below the conduction-band bottom. That isn't among the levels above, since the state at a charge of +1 misses being stable by 0.44 eV where it comes nearest. In that state, with one unpaired electron and 77% of the atoms' spin on two In, two S and one Se, one In atom nearby moves 1.5 Å away from the site, and then has 2 S at 2.40 to 2.79 Å and 2 Se at 2.61 Å.", "At a charge of −2 at least one starting structure didn't settle, or rearranged the whole cell, and is left out. That near the conduction-band bottom, and at so high a charge, (−1/−2) may not lie in the gap at all, given the error of the correction for the cell's size.", "With the Fermi level less than 0.06 eV above the valence-band top its energy is below zero, so it would form until it had pushed the Fermi level back. No growth is in equilibrium with so unstable a crystal. Its own atoms' chemical potentials are on average 0.09 eV higher than those that are used, and one element's may be many times that, which would shift the formation energies, but not the levels.", "The charge −1 is stable by only 0.04 eV, which is within this method's error, so it may not be stable at all. Only the nearest neighbours are listed, so longer bonds may be left out."]}, "run_times": {"this_property": ["Our DFT code, r²SCAN single point, 2 runs (10 atoms): 5 s (3×3×3 k-mesh) and 13 s (5×5×5 k-mesh) on 4 vCPUs (Intel Xeon).", "Our DFT code, r²SCAN single point with band energies, 4 runs (10 atoms): from 9 s (3×3×3 k-mesh, bands at 8 k-points) to 32 s (3×3×3 k-mesh, bands at 42 k-points) on 4 vCPUs (Intel Xeon), summing to 72 s.", "Our DFT code, HSE06 single point with band energies (10 atoms, 3×3×3 k-mesh, bands at 2 k-points): 61 s on 16 vCPUs (AMD EPYC).", "Our DFT code, r²SCAN DFPT Γ-point phonons, permittivity and Born charges with their ground state (10 atoms, 75 k-points, further k-points of its own for the field's response): 85 s on 4 vCPUs (AMD EPYC 9R45).", "pydefect, finite-size charge corrections, 17 runs: 2 to 3 s each on 4 vCPUs, summing to 36 s.", "Its runs, timed or not, include those on the perfect crystal, and any on an element, but not those behind its hull of competing phases."]}}